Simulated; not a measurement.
{"formula": "RbCl", "space_group": "Fm-3m", "property": "the bulk modulus, at the volume where the RPA's energy is least", "method": {"name": "the RPA on the bulk modulus, starting from the crystal as relaxed in r²SCAN+rVV10", "program": "VASP 6.6.1; our DFT code", "by_quantity": ["bulk modulus: RPA"], "in_general": "Exact exchange plus correlation in the random-phase approximation (RPA), on r²SCAN's orbitals, at five volumes, without vibrations. The ground state's own method gives the curve's shape. Against measurements listed by Goldzak et al. (2022) and Levämäki et al. (2014), it missed on average by 2% for seven simple insulators, 4% for ten nonmagnetic transition metals and 7% for five soft metals. r²SCAN missed by 3, 8 and 6%. VASP gives the exchange and correlation energies, or our DFT code for a soft metal, and in a check the other repeats them. Our own scripts choose the cells, combine and extrapolate the runs, and fit the curve.", "caveats": ["The error is judged from the energies' scatter and their changes with the settings, and from the error of the volume, on which a modulus depends steeply. It leaves out the RPA's own error."]}, "notes": ["VASP calculated the energy by the RPA, with exact exchange, on r²SCAN's orbitals, at 28.72, 31.75, 35.08, 38.77 and 42.85 Å³ per atom.", "The error is judged from the energies' scatter and their changes with the settings, and from the error of the volume, on which a modulus depends steeply. It leaves out the RPA's own error. The calculations went as far as 64 k-points."], "values": {"bulk_modulus_by_the_RPA_in_GPa": 19}, "structure": {"cell": {"a": 6.547}, "sites": [["Rb", "4a", 0, 0, 0], ["Cl", "4b", 0.5, 0.5, 0.5]], "relaxed_in": "r²SCAN+rVV10", "starting_structure": "a measured one from the Crystallography Open Database"}, "notes_on_the_results": {"notes": ["Bulk modulus by the RPA: 19 ± 2 GPa, at zero pressure and without vibrations. That is at 34.91 Å³ per atom, where its energy is least.", "From the same cells r²SCAN+rVV10 gives 19 GPa, at its own 35.08 Å³ per atom.", "At those volumes the RPA's energy lies 93, 18, 0, 17 and 68 meV per atom above the lowest of them, and r²SCAN+rVV10's figures are 100, 22, 0, 18 and 66.", "r²SCAN+rVV10's curve is scaled and tilted to fit the RPA's energies, which scatter about it by 1.5 meV per atom. The symmetry is kept, so nothing here tests whether the crystal is stable."], "on_the_method": {"uncertainty_of_the_calculation": {"bulk modulus": "1.4 GPa"}}}, "run_times": {"this_calculation": ["Our DFT code, r²SCAN+rVV10 relaxation in a fixed cell, 5 runs (2 atoms, 8×8×8 k-mesh, 1 step): 2 to 4 s each on 4 vCPUs, summing to 16 s."]}}